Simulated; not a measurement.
{"formula": "AgAu4Zn", "space_group": "C2/m", "property": "electric field gradients and quadrupole couplings", "method": {"name": "r²SCAN", "program": "dft", "known_error": "These runs use's own PAW data, which differ from the ground state's."}, "notes": ["The gradients are for atoms at rest. Vzz is the tensor's principal value of largest size. A coupling is the size of eQVzz/h, for the isotope's tabulated quadrupole moment Q (Stone, IAEA, INDC(NDS)-0833, 2021). A site's number counts its element's sites in the structure's order.", "Spin–orbit coupling is left out, which can move the gradients at and beside Au. In our tests it moved some heavy elements' by next to nothing, and Bi's in Bi₂Se₃ by over half."], "caution": "Some of these results are doubtful; see the notes after them.", "structure": {"cell": {"a": 4.944, "b": 8.824, "c": 4.909, "beta": 108.34}, "sites": [["Ag", "2a", 0, 0, 0], ["Au", "4g", 0, 0.339, 0], ["Au", "4h", 0, 0.1645, 0.5], ["Zn", "2d", 0, 0.5, 0.5]], "relaxed_in": "r²SCAN", "starting_structure": "a calculated one from the Alexandria database"}, "values": {"sites": {"Ag": {"Vzz_1e21_V_per_m2": 3.65, "asymmetry": 0.76}, "Au1": {"Vzz_1e21_V_per_m2": 5.51, "asymmetry": 0.41, "Vzz_axis": "at 37° to its shortest bond (to Zn)", "isotope": "197Au", "quadrupole_coupling_size_MHz": 72.9, "highest_NQR_line_MHz": 37.5}, "Au2": {"Vzz_1e21_V_per_m2": -5.1, "asymmetry": 0.26, "Vzz_axis": "at 48° to its shortest bond (to Ag)", "isotope": "197Au", "quadrupole_coupling_size_MHz": 67.4, "highest_NQR_line_MHz": 34.1}, "Zn": {"Vzz_1e21_V_per_m2": -1.3, "asymmetry": 0.57, "isotope": "67Zn", "quadrupole_coupling_size_MHz": 3.85, "highest_NQR_line_MHz": 1.09}}}, "ground_state": {"method": "r²SCAN", "program": "dft", "energy_above_hull_meV_per_atom": 28, "magnetic_order": "none"}, "notes_on_the_results": {"notes": ["At Au1, a coarser mesh of k-points changes the gradient by 5%.", "At Au2, a coarser mesh of k-points changes the gradient by 5%.", "By Löwdin's projections in the DFT code, Au1's d orbitals hold 9.79 electrons, and dxy + dx²−y² − (dxz + dyz)/2 − dz² is 0.00, with z along the axis of Vzz; Au2's d orbitals hold 9.79 electrons, and dxy + dx²−y² − (dxz + dyz)/2 − dz² is +0.01, with z along the axis of Vzz. These counts move charge from anions to cations, so they compare only between sites with like neighbours, and to about 0.03 electron. A positive imbalance makes Vzz more positive, but uneven p orbitals, which aren't counted, often outweigh it.", "The gradient at Au1 and Au2 is less sure than the known error says. Those of linear gold(I) were 11 to 38% too small, and those of square-planar gold(III) up to 1.9 mm/s off, most of all where the measured one is near zero.", "At Ag and Zn, a coarser mesh of k-points may change the gradient by up to a quarter, or by 0.04 × 10²¹ V/m² where it is small."]}, "run_times": {"this_property": ["r²SCAN single point with electric field gradients (6 atoms, 4,624 k-points): 40 s on 16 vCPUs (Intel Xeon).", "r²SCAN single point with electric field gradients on a coarser k-mesh as a check (6 atoms, 13×13×13 k-mesh): 1.8 min on 4 vCPUs (Intel Xeon).", "r²SCAN single point (6 atoms, 840 k-points): 35 s on 4 vCPUs (AMD EPYC).", "Together these used 20 vCPU-minutes."]}}